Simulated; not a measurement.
{"formula": "Ba2ZrRuO6", "space_group": "Fm-3m", "property": "magnetic moments under pressure", "method": {"name": "r²SCAN, from cells of slightly less and more volume with the shape and atoms relaxed, at 0 K", "program": "dft", "known_error": "In our tests of r²SCAN on three strongly magnetic metals, the net moment's fall with pressure was within 12% of the measured one in two of them, but three times too small in YFe₂, and in 29 crystals whose d ln m/d ln V was 1 or more, another meta-GGA found no magnetic order in half, and typically differed by a factor of two in the rest."}, "notes": ["The remaining notes are on the crystal's structure and ground state.", "Without a U, r²SCAN can turn an insulating oxide or halide with moments into a metal.", "r²SCAN can give a metal moments that are too large, or that the real one lacks, and can choose the wrong order."], "caution": "The crystal's structure or ground state is in some doubt; see the notes after the results.", "structure": {"cell": {"a": 8.195}, "sites": [["Ba", "8c", 0.25, 0.25, 0.25], ["Zr", "4a", 0, 0, 0], ["Ru", "4b", 0.5, 0.5, 0.5], ["O", "24e", 0.2554, 0, 0]], "relaxed_in": "r²SCAN", "starting_structure": "a calculated one from the Alexandria database"}, "values": {"log_moment_slope_with_log_volume": 0.13, "hydrostatic_bulk_modulus_GPa": 175}, "ground_state": {"method": "r²SCAN", "program": "dft", "energy_above_hull_meV_per_atom": 0, "magnetic_order": "ferromagnetic"}, "notes_on_the_results": {"notes": ["With 2% less and more volume (steps of 0.02 in ln V), and the shape and atoms relaxed, in the same magnetic order, the pressure changes by +3.65 and −3.34 GPa, which is a bulk modulus of 175 GPa.", "The integral of the spin density's size, which is 0.22 μB per atom, changes by −0.25% when squeezed and by +0.25% when stretched, so d ln m/d ln V is 0.13. The net moment doesn't change.", "The remaining notes are on the crystal's structure and ground state.", "The Ru ions lie on a symmetry axis and, by a rough count from the net moment, may have their d level partly filled. Uniform strains that split it led to no clearly lower state, but no run started from a Jahn–Teller distortion that alternates from ion to ion. So r²SCAN could have missed a gap that needs such a distortion, or an order of the orbitals or charges.", "The ground state leaves out spin–orbit coupling, which is strong on Ru, and can change or remove the moments, and with them the order and any gap."]}, "run_times": {"this_property": ["r²SCAN relaxation in a fixed cell, 3 runs (10 atoms, 9×9×9 k-mesh, spin-polarised): from 9 s (2 steps) to 11 s (3 steps) on 16 vCPUs (AMD EPYC), summing to 30 s."]}}